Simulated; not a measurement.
{"formula": "FeCo", "space_group": "Fd-3m", "property": "orbital make-up of the electronic states", "method": {"name": "r²SCAN, with Löwdin's projections of the states", "program": "our DFT code", "known_error": "In our tests on 61 crystals, our DFT code and VASP agreed within 0.05 eV on a centre and 1 point on a share nine times in ten, but another choice of orbitals often changes a share by 10 to 60% of itself, and typically moves a centre by 0.1 eV, or by 0.3 for an early metal's d and 0.7 for a metal's p."}, "notes": ["Our DFT code projects the states on free atoms' orbitals, made orthogonal by Löwdin's method, and our own script averages over energy, so counts and shares are approximate.", "A shell's centre is the mean energy of the middle 80% of its filled states, over all its element's atoms, and its marks are the means around their 10% and 90% points. Its count includes its share of the bonds, so a formally empty shell has one too.", "Energies are from the Fermi level, and states are counted down to −12 eV. A shell may have gaps between its marks, so its centre is a mean and needn't be a level. Weight in a distant band can pull a mark far out, and the centre too.", "Densities of states are of both spins, and are converged to about 5%, except beside narrow peaks and in dips. Those at the Fermi level are averaged over about 0.1 eV, so beside a steep edge they take in its tail.", "The rest of the states lies in shells that aren't named, such as most elements' outer s, or in no orbital, as between the atoms. Most metals' empty p shells aren't projected on, so their neighbours' counts and shares take in part of that weight.", "The remaining notes are on the crystal's structure and ground state.", "r²SCAN puts the magnetic metals Cr, Fe and Co too low in energy beside many of their compounds, so one that has been made can seem unstable, most of all where that element is among its competing phases.", "r²SCAN can give a metal moments that are too large, or that the real one lacks, and can choose the wrong order."], "structure": {"origin_choice": 2, "cell": {"a": 5.663}, "sites": [["Fe", "8a", 0.125, 0.125, 0.125], ["Co", "8b", 0.375, 0.375, 0.375]], "relaxed_in": "r²SCAN", "starting_structure": "an ordered model of a disordered alloy, made by putting other elements into a structure from the Materials Project or the Crystallography Open Database and relaxing it with the learned potential PET-OMat"}, "values": {"filled_shells": {"Fe 3d": {"electrons_per_atom": 6.8, "centre_eV": -2.89, "lower_mark_eV": -5.1, "upper_mark_eV": -1.2}, "Co 3d": {"electrons_per_atom": 7.7, "centre_eV": -3.21, "lower_mark_eV": -5.2, "upper_mark_eV": -1.5}}, "states_at_the_fermi_level_per_eV_per_atom": 0.64, "mean_states_per_eV_per_atom_in_ranges_from_the_fermi_level": {"−1.5 to 0 eV": 0.69, "−0.3 to 0 eV": 0.4, "0 to 0.3 eV": 0.77, "0 to 1.5 eV": 0.92}, "shares_at_the_fermi_level_percent": {"Co 3d": 50, "Fe 3d": 35, "the rest": 15}, "states_at_the_fermi_level_per_eV_per_atom_of_its_element": {"Fe 3d": 0.44, "Co 3d": 0.64}}, "ground_state": {"method": "r²SCAN", "program": "our DFT code", "energy_above_hull_meV_per_atom": 120, "magnetic_order": "ferromagnetic"}, "notes_on_the_results": {"notes": ["Within 1.5 eV of the Fermi level the density of states, per eV and atom and averaged over about 0.1 eV, is highest (1.82) at the lower end of that range. Within 1.5 eV of the Fermi level it is lowest (0.33) at −0.20 eV.", "The remaining notes are on the crystal's structure and ground state.", "The crystal lies 120 meV per atom above another structure of this formula, a measured one (COD 9004229) in space group Pm-3m."]}, "run_times": {"this_property": ["Our DFT code, r²SCAN single point with density of states (4 atoms, 11×11×11 k-mesh, 20×20×20 k-mesh for the density of states, spin-polarised): 18 s on 4 vCPUs (AMD EPYC)."]}}